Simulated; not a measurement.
{"formula": "K2MnO4", "space_group": "Pnma", "property": "magnetic ground state among collinear orders", "method": {"name": "r²SCAN+U (U = 1.7 eV on Mn)", "program": "dft", "known_error": "On oxides and halides with a U in our tests, it told rightly whether a magnet has a net moment or is an antiferromagnet in 158 of 184, missed measured ordered moments by 0.3 μB on average, and gave an order to 10 of 11 that really have none. Its competing phases and elements may have used one too. Put on one zero, their energies agreed within 0.13 meV per atom in nine of ten, but about one magnetic run in fifty ended in another state."}, "notes": ["The moments are spins alone, and a site's is that within a sphere whose radius is about 0.4 of its atom's shortest bond.", "In our tests on oxides, the gap in r²SCAN with a U missed measured ones by 0.5 eV on average, and was about as often too wide as too narrow."], "caution": "Some of these results are doubtful; see the notes after them.", "values": {"magnetic_order": "ferromagnetic", "kind_of_order_is_decided_in_this_method": false, "net_moment_μB_per_formula_unit": 1.0, "magnetisation_T": 0.1, "site_moments_μB": {"Mn": 0.81}, "list_of_orders": [{"order": "parallel spins", "energy_meV_per_magnetic_atom": 0}, {"order": "spins opposed in half of the Mn–Mn pairs at 4.83 Å and all at 5.20 Å", "energy_meV_per_magnetic_atom": 0.4}, {"order": "spins opposed in none of the Mn–Mn pairs at 4.83 Å and all at 5.20 Å", "energy_meV_per_magnetic_atom": 0.4}, {"order": "spins opposed in half of the Mn–Mn pairs at 4.83 Å and half at 5.20 Å", "energy_meV_per_magnetic_atom": 0.4}, {"order": "spins opposed in all of the Mn–Mn pairs at 4.83 Å and half at 5.20 Å", "energy_meV_per_magnetic_atom": 1.2}]}, "structure": {"cell": {"a": 7.628, "b": 5.812, "c": 10.321}, "sites": [["K", "4c", 0.0145, 0.25, 0.1965], ["K", "4c", 0.3377, 0.25, 0.9133], ["Mn", "4c", 0.2708, 0.25, 0.5785], ["O", "4c", 0.2038, 0.25, 0.427], ["O", "4c", 0.4848, 0.25, 0.5818], ["O", "8d", 0.1919, 0.0218, 0.6513]], "relaxed_in": "r²SCAN+U (U = 1.7 eV on Mn)", "starting_structure": "a calculated one from the Materials Project"}, "ground_state": {"method": "r²SCAN+U", "program": "dft", "energy_above_hull_meV_per_atom": 0}, "notes_on_the_results": {"notes": ["By their coarse meshes of k-points, the list's energies can be several meV off.", "The magnetic order is undecided, since the lowest states are too close to rank with confidence. One of them has opposed spins and no net moment, and the values are for another.", "This is the lowest state found from 16 collinear starts. The list's distances and energies, per Mn, are from rougher runs with fewer k-points, on the structure relaxed from parallel spins. The gap depends on the order: in r²SCAN+U and on the same k-points, another state, with opposed spins and no net moment, has a gap that is 0.20 eV wider. In the rougher runs, an opposed order at +0.4 meV per Mn has a gap in r²SCAN+U that is 0.31 eV wider than parallel spins'. The list leaves out further states, from +0.5 up.", "The electrons with a U may settle in several states, and this is the lowest that a search found in this cell."]}}